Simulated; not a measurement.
{"fragment": "Al(CH3)2F", "formula": "AlC2H6F", "face": "Rh(111)", "about": "Part of a network of reactions for the thermal atomic layer deposition of Rh on itself. The slab was cut from the crystal at rev-vdW-DF2's lattice (a = 3.811 Å), and is 6.6 Å thick, with its lowest 50% of atoms held. In rev-vdW-DF2's tests of this slab with Cl, CO and an adatom, a finer k-mesh than the energies' moved an energy of adsorption by up to 0.01 eV (0.6%), a wider cell (where the site was the same) by 0.04 eV (2.1%), and more held layers by 0.06 eV (3.0%), where the percentages are of those energies' mean size. The clean slab has no moment in rev-vdW-DF2, but r²SCAN+rVV10 has a magnetic state that is 3 meV an atom lower, which isn't used.", "method": "Plane-wave PAW DFT. rev-vdW-DF2 made the structures and vibrations, from starts that learned potentials proposed, and r²SCAN+rVV10, optB88-vdW and RPBE are single points on those structures. optB88-vdW is close kin to rev-vdW-DF2, so their agreement shows little, and RPBE has no dispersion, so it binds large fragments too weakly. A star marks what is adsorbed. Each fragment is alone in its cell on a clean face, where a film that grows is crowded and rough. Energies are electronic, with no zero-point energy unless they say so. The slab is Rh64, with its lowest 32 atoms held, in a cell of 1.01 nm² by 25 Å, with a dipole correction. Its k-mesh is 2×2 shifted for structures and 3×3 shifted for energies, which are extrapolated from a Gaussian smearing of 0.2 eV. Each energy had a search for lower electronic states. rev-vdW-DF2's also tested for a magnet, and the other methods have spin only where it found one. Free molecules and solids were relaxed in rev-vdW-DF2 too, in cells and meshes of their own, and each method has one cutoff for them and the slab. Atoms count as bonded within 1.22 times the sum of their covalent radii plus 0.1 Å, and hollows of different stacking aren't told apart. Wavenumbers are with the slab held still, so by the reduced mass the stretch of a bond to one of its atoms is too low, by up to about half where that atom is much the lighter.", "search": "The learned potential PET-MAD relaxed 112 starts, which were made by docking it at random sites. It then tried 64 changes to the lowest. Another learned potential relaxed 144 more starts. DFT relaxed 5 of the proposed structures.", "known_errors": ["Against 9 binding energies of H, O and small molecules on Ru, Rh and Ir, derived from measurements, the mean absolute error was 0.33 eV (29% of the mean size) in rev-vdW-DF2, 0.49 (43%) in r²SCAN+rVV10, 0.33 (29%) in optB88-vdW and 0.29 (25%) in RPBE. In rev-vdW-DF2, all of them were too strong. RPBE's error is mostly that of NH₃ and two alkanes, which it binds too weakly or not at all. In rev-vdW-DF2, 7 differences between them of over 0.2 eV (0.61 on average) were 25% off, and 100% had the right sign. So rev-vdW-DF2 missed our pass mark (0.2 eV and 25%, with differences under 50% off and 85% right in sign). Trends between faces are barely tested. No measured case had a halogen, a precursor or a large ligand, or was on Mo or a compound.", "In all 26 whole reactions that were checked against tabulated enthalpies (of metal halides, carbonyls and RuO₄), all four methods put the way from the gaseous precursor to the film too far uphill, by a mean 1.6 to 1.9 eV a molecule (47% to 57% of the mean size). Their spread doesn't show this error, and how it's shared among the steps is unknown.", "A random 75 early fragments were searched again, about three times as hard and from another seed. In rev-vdW-DF2 that found a state over 0.1 eV lower (3% of a mean formation energy) in 6 of them, by at most 0.8 eV. The larger ones among them had had about 50 to 65 starts on PET-MAD, where later ones have 112."], "first_starts_that_became_something_else_on_PET-MAD": {"Al(CH3)F* + CH3*": 14}, "adsorption_energy_eV": {"reaction": "Al(CH3)2F(g) → Al(CH3)2F*", "rev-vdW-DF2": -1.95, "r²SCAN+rVV10": -2.42, "optB88-vdW": -1.88, "RPBE": -0.71, "range": "1.71 eV, 98% of their mean size (0.54 eV without RPBE)", "signs": "agree"}, "formation_energy_eV": {"reaction": "Al(solid) + 2 CH4(g) + HF(g) → Al(CH3)2F* + 1.5 H2(g)", "rev-vdW-DF2": -2.04, "r²SCAN+rVV10": -2.42, "optB88-vdW": -2.21, "RPBE": -0.67, "range": "1.75 eV, 95% of their mean size (0.38 eV without RPBE)", "signs": "agree"}, "desorption": {"about": "Whole, by detailed balance with an ideal gas, assuming that every collision sticks with no barrier, on 15 sites a nm². It may react sooner. The adsorbate's atoms vibrate harmonically on a rigid slab, with imaginary modes and those under 50 cm⁻¹ raised to that, which understates the entropy of what is loosely bound.", "°C": [200, 300, 400], "rev-vdW-DF2_zero_point_change_on_adsorbing_eV": 0.01, "free_energy_of_adsorption_at_10_Pa_eV": {"rev-vdW-DF2": [-0.61, -0.34, -0.07], "r²SCAN+rVV10": [-1.09, -0.82, -0.55], "optB88-vdW": [-0.54, -0.27, -0.01], "RPBE": [0.63, 0.9, 1.16]}, "log10_rate_constant_per_s": {"rev-vdW-DF2": [-2.5, 0.9, 3.3], "r²SCAN+rVV10": [-7.6, -3.3, -0.2], "optB88-vdW": [-1.8, 1.5, 3.8], "RPBE": [10.6, 11.8, 12.6], "range": [18.2, 15.1, 12.8], "range_without_RPBE": [5.8, 4.8, 4.0]}}, "in_rev-vdW-DF2": {"bonded": "Al to 3 Rh; C to 1 Rh (×2)", "bonds_to_the_slab_Å": {"Al1–Rh(s)": [2.45, 2.47, 2.47], "C2–Rh(s)": [2.18], "C6–Rh(s)": [2.18]}, "own_bonds_Å": {"Al1–C2": 2.29, "Al1–C6": 2.28, "Al1–F10": 1.67}, "bader_charge_e": 0.73, "bader_charges_e": {"Al1": 2.25, "C2": -0.39, "C6": -0.4, "F10": -0.87}, "work_function_eV": {"clean": 5.43, "with_it": 5.29}, "d_band_centre_of_the_bonded_atoms_when_clean_eV": -1.77, "largest_move_of_a_slab_atom_Å": 0.21, "wavenumbers_cm-1": "54 61 75 84 104 162 177 201 219 226 296 403 406 627 632 705 721 799 1198 1216 1353 1367 1387 1406 2849 2857 2892 2897 3004 3005", "poses_and_their_eV_above_it_on_the_structures_mesh": [["Al to 3 Rh; C to 1 Rh (×2)", 0.0], ["Al to 3 Rh; C to 1 Rh (×2)", 0.02]], "structure_Å": "Al1 0.00 0.00 1.97; C2 1.82 -1.35 2.30; H3 2.50 -0.61 2.74; H4 2.35 -2.31 2.23; H5 1.04 -1.58 3.06; C6 -1.83 -1.31 2.30; H7 -2.35 -2.29 2.24; H8 -1.07 -1.51 3.09; H9 -2.54 -0.57 2.71; F10 0.02 0.72 3.48; Rh(s) -1.41 -0.97 0.19; Rh(s) 1.41 -0.98 0.20; Rh(s) -0.01 1.45 0.00"}, "doubts": ["Some of these results are doubtful; see the notes after them."], "notes_on_the_results": {"doubts": ["In DFT 2 of its 5 starts didn't stay whole, and the lowest of those became Al(CH3)F* + CH3*, so this minimum may be a high and short-lived one, whose energy is no guide to how strongly the face binds it."]}, "run_times": ["a search for a fragment's poses with the learned potential PET-MAD (74 atoms): 575 s on 16 vCPUs (AMD EPYC).", "relaxations with a learned potential, and not DFT (74 atoms): 29 s on one shared H100.", "rev-vdW-DF2 relaxation of a slab, 6 runs (64 to 74 atoms): 27 to 873 s each on 16 vCPUs (AMD EPYC, Intel Xeon).", "rev-vdW-DF2 single point on a slab, with a search for lower electronic states, 3 runs (64 to 74 atoms): 18 to 785 s each on 16 vCPUs (AMD EPYC, Intel Xeon).", "r²SCAN+rVV10 single point on a slab, with a search for lower electronic states, 2 runs (64 to 74 atoms): 101 to 378 s each on 16 vCPUs (AMD EPYC, Intel Xeon).", "optB88-vdW single point on a slab, with a search for lower electronic states, 2 runs (64 to 74 atoms): 40 to 72 s each on 16 vCPUs (AMD EPYC).", "RPBE single point on a slab, with a search for lower electronic states, 2 runs (64 to 74 atoms): 29 to 41 s each on 16 vCPUs (AMD EPYC).", "rev-vdW-DF2 force constants of an adsorbate by finite differences in the DFT code, 2 runs (74 atoms): 459 to 521 s each on 16 vCPUs (AMD EPYC)."]}